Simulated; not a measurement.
{"formula": "ZrCo6Ge6", "space_group": "P6/mmm", "property": "relaxed structure and formation energy", "method": {"name": "r²SCAN", "program": "dft", "known_error": "On alloys and other crystals with few anions or none in our tests, it missed measured formation enthalpies by 0.05 eV per atom and volumes by 1.5% on average. Its competing phases and elements may have used one too. Put on one zero, their energies agreed within 0.13 meV per atom in nine of ten, but about one magnetic run in fifty ended in another state."}, "notes": ["A learned potential took the relaxation's first steps, and DFT finished it. No distortion of lower symmetry was looked for, except any that an order of spins or orbitals brings, so the crystal may be unstable against one.", "The hull is built from a list of measured and predicted phases of these elements, in the same method. Most of those were relaxed by a learned potential and then loosely by DFT, which in a few left the potential's cell as it was.", "In our tests the cohesive energies of 22 transition metals missed by 0.4 eV per atom on average, and a compound carries its elements' errors in proportion.", "The states at the Fermi level are averaged over about 0.1 eV.", "A label such as Ge1 counts that element's sites, in the structure's order.", "The formation energy is relative to ω-Zr (lower in r²SCAN than its usual form), ferromagnetic fcc Co (lower in r²SCAN than its usual form) and diamond Ge.", "Our list of phases has no other structure of this formula, so none was compared.", "r²SCAN puts the magnetic metals Cr, Fe and Co too low in energy beside many of their compounds, so one that has been made can seem unstable, most of all where that element is among its competing phases. In our tests, the formation energies of CoSb, Co₂P, Zr₂Co, HfCo₂, FeGe, FeSi and Cr₃Si lay about 0.1 to 0.2 eV per atom above measured ones, but those of Pt's alloys with Cr or Fe (CrPt₃, FePt, FePt₃ and Fe₃Pt) lay about as far below."], "values": {"formation_energy_eV_per_atom": -0.183, "energy_above_hull_meV_per_atom": 60, "cohesive_energy_eV_per_atom": 4.59, "band_gap_eV": 0.0, "states_at_fermi_level_per_eV_per_atom": 0.52, "unenhanced_sommerfeld_coefficient_mJ_per_K2_per_mol_of_atoms": 1.23, "density_g_per_cm3": 8.72, "volume_Å3_per_atom": 12.9, "magnetic_order": "none", "list_of_orders": [{"order": "no moments", "energy_meV_per_magnetic_atom": -69}, {"order": "spins opposed in half of the Co–Co pairs at 3.91 Å (0.4 μB on only 1/3 of the Co)", "energy_meV_per_magnetic_atom": -63}, {"order": "spins opposed in half of the Co–Co pairs at 3.91 Å and half at 4.65 Å (1.3 μB on Co)", "energy_meV_per_magnetic_atom": -55}, {"order": "parallel spins (0.2 to 1.2 μB on Co)", "energy_meV_per_magnetic_atom": -50}, {"order": "parallel spins (1.2 μB on Co)", "energy_meV_per_magnetic_atom": 0}], "dimensions_of_bonding": 3, "is_polar": false, "nearest_neighbours_Å": {"Co–Ge": 2.4, "Ge–Ge": 2.45, "Zr–Ge": 2.62}, "neighbours": {"Zr": "8 Ge (2 at 2.62 and 6 at 2.90 Å) and 12 Co at 3.16 Å", "Co": "6 Ge (2 at 2.40, 2 at 2.41 and 2 at 2.60 Å), 4 Co at 2.51 Å and 2 Zr at 3.16 Å [distorted icosahedron]", "Ge1": "6 Co at 2.41 Å, 3 Ge at 2.90 Å and 3 Zr at 2.90 Å", "Ge2": "6 Co at 2.40 Å", "Ge3": "1 Ge at 2.45 Å, 6 Co at 2.60 Å and 1 Zr at 2.62 Å"}, "lowest_mixture_of_other_formulas": [{"formula": "CoGe", "space_group": "Pnma", "share_of_atoms": 0.654, "formation_energy_eV_per_atom": -0.104, "structure_is_by_analogy": true}, {"formula": "Zr4Co7Ge6", "space_group": "Im-3m", "share_of_atoms": 0.327, "formation_energy_eV_per_atom": -0.535, "structure_is_from": "the Materials Project"}, {"formula": "Ge", "share_of_atoms": 0.019}], "energy_above_that_mixture_meV_per_atom": 60}, "measured": ["Measured at an unlisted temperature: a = 5.061 Å and c = 7.808 Å (Buchholz and Schuster, Zeitschrift für anorganische und allgemeine Chemie 482, 40, 1981; COD 1535621). The relaxed volume is 3.1% smaller. In the measured cell, the relaxed fractional coordinates put every atom within 0.02 Å of its measured place.", "Measured: density 8.45 g/cm³.", "Measured: volume 13.32 Å³/atom (diffraction)."], "structure": {"cell": {"a": 5.021, "c": 7.684}, "sites": [["Zr", "1a", 0, 0, 0], ["Co", "6i", 0.5, 0, 0.2504], ["Ge", "2c", "1/3", "2/3", 0], ["Ge", "2d", "1/3", "2/3", 0.5], ["Ge", "2e", 0, 0, 0.3404]], "relaxed_in": "r²SCAN", "before_relaxation": {"source": "a measured one from the Crystallography Open Database", "space_group": "P6/mmm", "cell": {"a": 5.061, "c": 7.808}, "sites": [["Zr", "1a", 0, 0, 0], ["Co", "6i", 0.5, 0, 0.2491], ["Ge", "2c", "1/3", "2/3", 0], ["Ge", "2d", "1/3", "2/3", 0.5], ["Ge", "2e", 0, 0, 0.3418]]}}, "notes_on_the_results": {"notes": ["The relaxed crystal is itself among the listed phases, one from the Materials Project, and the Materials Project or the COD lists a sample in its space group.", "This is the lowest state found from 19 collinear starts. The list's distances and energies, per magnetic atom, are from rougher runs with fewer k-points, on the structure relaxed from parallel spins. With the two compared states relaxed and with the full k-points, this state lies 35 meV per magnetic atom below parallel spins. The list leaves out further states, from −29 up. The atoms that count as magnetic here are half of the Co."]}, "run_times": {"relaxation_and_ground_state": ["r²SCAN single point, 10 runs (13 atoms): from 10 s (245 k-points, light settings) to 28 s (288 k-points, spin-polarised, light settings) on 4 vCPUs (AMD EPYC), summing to 3.3 min.", "r²SCAN single point, 19 runs (spin-polarised): from 9 s (26 atoms, 147 k-points, light settings) to 85 s (13 atoms, 245 k-points, light settings) on 16 vCPUs (AMD EPYC), summing to 10 min.", "r²SCAN relaxation, 7 runs: from 11 s (13 atoms, 320 k-points, 5 steps) to 84 s (26 atoms, 120 k-points, spin-polarised, 7 steps) on 16 vCPUs (AMD EPYC), summing to 4.0 min.", "r²SCAN single point (13 atoms, 245 k-points, spin-polarised, light settings): 32 s on 4 vCPUs (AMD EPYC).", "r²SCAN single point with band energies (13 atoms, 320 k-points, bands at 129 k-points): 12 s on 16 vCPUs (AMD EPYC).", "Together these used 4.1 vCPU-hours."]}}